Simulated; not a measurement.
{"material": "amorphous Hf₀.₇Al₀.₃O₁.₃₅N₀.₃₄ on Si", "family": "amorphous insulators on silicon, germanium and other cubic channels", "design": {"channel": "Si", "host": "Hf", "guest": "Al", "share": 0.3, "nitrogen": 0.2}, "what": "one periodic stack of amorphous Hf₀.₇Al₀.₃O₁.₃₅N₀.₃₄ and Si(001), with two interfaces", "formula": "Al13Hf30N17O70Si88", "method": "A stack is periodic, with two abrupt interfaces on Si(001), and has no native oxide, interlayer, hydrogen or fixed charge. The insulator has just enough extra anions to take the electrons of the faces' cut bonds. The insulator was melted and quenched between the faces by the learned potential PET-MAD, with every mass set to 25 u, under restraints that keep the channel whole, its back bonds free of anions, the anions apart and the film unpolarised. Then r²SCAN relaxed it for up to about eight steps at one k-point, with the channel's inner planes held, and lined up the two sides by the potentials at their atoms. The insulator's edges are medians over 6 cells of the glass alone, which PET-MAD quenched and r²SCAN relaxed. They are from PBE0 with 1/ε∞ of exact exchange, in one snapshot of PET-MAD's zero-point and 300 K vibrations. The channel's edges are HSE06's at r²SCAN's lattice, with the valence edge raised as spin–orbit coupling raises r²SCAN's. The code is our DFT code, but for the channel's lattice and spin–orbit shift and the glass's ε∞, which are VASP's.", "check_against_measurements": {"summary": "This method failed its check, against internal photoemission from one group on 12 channels and photoemission from seven groups on silicon. Between channels, a change in the insulator's conduction edge over the channel's valence edge was 0.68 eV off (root mean square), where 0.5 was allowed and predicting no change gives 0.70. A change of insulator was 0.69 eV off for electrons, against 0.64, and 0.87 for holes, against 0.92. Without silica, both were about twice as far off as predicting no change. Against internal photoemission, the conduction edges of insulators other than silica lay 0.5 eV too low on silicon, on average, and 0.5 eV too high on germanium. Barriers for holes were 0.7 eV too high on average, and Al₂O₃'s and HfO₂'s on silicon 0.9 to 2.3 eV too high. Nine of the alloy channels weren't compared, SiGe among them. The channel's gap, which the barrier for electrons subtracts, is unchecked, as are the density, the permittivity and the bonds.", "properties": {}}, "caveats": ["The potential feels no long-range field, and it sets where the ions near the interface end up, and so the interface's dipole. Melting eight pairs again in r²SCAN moved their mean barriers by up to 0.7 eV, and the standard errors leave that out.", "A stack has a gap if r²SCAN gives it over 0.3 eV at its one k-point. The others are averaged in, and the mean is unsound if they are the majority.", "By our own rule, a cell is partly crystallised if its cations' strongest Bragg peak is over half a perfect crystal's. Glassy ones have 0.15 to 0.4 of it, and some lie between.", "The hybrid's gaps of these glasses can miss those of real films by about 2 eV either way. Silica's is 9.9 eV against a measured 8.9 (Afanas'ev and Stesmans, 2000)."], "against_photoemission": "This very pair wasn't compared. In the check's Al₂Hf₂O₇ on Si, the insulator's conduction edge over the channel's valence edge is 0.76 eV below one group's measured value, and the barrier for holes is 1.77 eV above one group's measured value. Nitrogen moves the valence edge, and this design may miss by another amount.", "this_stack": {"electron_barrier_ev": 1.058, "hole_barrier_ev": 2.721, "r2scan_gap_at_one_k_point_ev": 1.275}, "mean_of_all_stacks": {"electron_barrier_ev": 1.181, "hole_barrier_ev": 2.602, "percent_with_a_gap": 80.0}, "partly_crystallised": false, "strongest_bragg_peak_of_the_cations": 0.33, "mean_atom_of_the_channel_faces": {"bonds_to_insulator_anions": 2.0, "bonds_to_insulator_cations": 0.062, "bonds_along_the_face": 0.0, "share_with_under_four_bonds": 0.0}, "largest_force_left_ev_angstrom": 0.239, "quench_ps": 13.8, "structure_from_learned_potential": {"lattice_angstrom": [[10.88, 0.0, 0.0], [0.0, 10.88, 0.0], [0.0, 0.0, 29.318]], "sites_fractional": [["Si", 0.0237, 0.0069, 0.4622], ["Si", 0.2334, 0.2168, 0.471], ["Si", 0.0106, 0.4954, 0.4603], ["Si", 0.2157, 0.7266, 0.4719], ["Si", 0.5227, 0.0184, 0.4704], ["Si", 0.7097, 0.2433, 0.4649], ["Si", 0.5033, 0.5101, 0.452], ["Si", 0.7165, 0.7174, 0.4641], ["Si", 0.1295, 0.3584, 0.419], ["Si", 0.3769, 0.1174, 0.4217], ["Si", 0.1252, 0.866, 0.4168], ["Si", 0.362, 0.6362, 0.4187], ["Si", 0.616, 0.3676, 0.4101], ["Si", 0.8683, 0.1262, 0.4238], ["Si", 0.6222, 0.8748, 0.4204], ["Si", 0.8674, 0.6152, 0.4191], ["Si", 0.9943, 0.2444, 0.3729], ["Si", 0.252, 0.9961, 0.3726], ["Si", 0.9942, 0.7442, 0.372], ["Si", 0.2473, 0.497, 0.3727], ["Si", 0.4887, 0.2407, 0.3696], ["Si", 0.7514, 0.9987, 0.3737], ["Si", 0.4962, 0.7537, 0.3723], ["Si", 0.7481, 0.4959, 0.3696], ["Si", 0.125, 0.125, 0.3247], ["Si", 0.375, 0.375, 0.3247], ["Si", 0.125, 0.625, 0.3247], ["Si", 0.375, 0.875, 0.3247], ["Si", 0.625, 0.125, 0.3247], ["Si", 0.875, 0.375, 0.3247], ["Si", 0.625, 0.625, 0.3247], ["Si", 0.875, 0.875, 0.3247], ["Si", 0.0, 0.0, 0.2783], ["Si", 0.25, 0.25, 0.2783], ["Si", 0.0, 0.5, 0.2783], ["Si", 0.25, 0.75, 0.2783], ["Si", 0.5, 0.0, 0.2783], ["Si", 0.75, 0.25, 0.2783], ["Si", 0.5, 0.5, 0.2783], ["Si", 0.75, 0.75, 0.2783], ["Si", 0.125, 0.375, 0.2319], ["Si", 0.375, 0.125, 0.2319], ["Si", 0.125, 0.875, 0.2319], ["Si", 0.375, 0.625, 0.2319], ["Si", 0.625, 0.375, 0.2319], ["Si", 0.875, 0.125, 0.2319], ["Si", 0.625, 0.875, 0.2319], ["Si", 0.875, 0.625, 0.2319], ["Si", 0.0, 0.25, 0.1855], ["Si", 0.25, 0.0, 0.1855], ["Si", 0.0, 0.75, 0.1855], ["Si", 0.25, 0.5, 0.1855], ["Si", 0.5, 0.25, 0.1855], ["Si", 0.75, 0.0, 0.1855], ["Si", 0.5, 0.75, 0.1855], ["Si", 0.75, 0.5, 0.1855], ["Si", 0.125, 0.125, 0.1392], ["Si", 0.375, 0.375, 0.1392], ["Si", 0.125, 0.625, 0.1392], ["Si", 0.375, 0.875, 0.1392], ["Si", 0.625, 0.125, 0.1392], ["Si", 0.875, 0.375, 0.1392], ["Si", 0.625, 0.625, 0.1392], ["Si", 0.875, 0.875, 0.1392], ["Si", 0.9933, 0.0065, 0.0913], ["Si", 0.2504, 0.252, 0.0896], ["Si", 0.0049, 0.4967, 0.0925], ["Si", 0.2509, 0.7526, 0.0962], ["Si", 0.5025, 0.0035, 0.0894], ["Si", 0.7496, 0.2533, 0.092], ["Si", 0.504, 0.496, 0.0905], ["Si", 0.7492, 0.7531, 0.091], ["Si", 0.1303, 0.3802, 0.041], ["Si", 0.3829, 0.1379, 0.0411], ["Si", 0.1315, 0.882, 0.051], ["Si", 0.3786, 0.635, 0.0504], ["Si", 0.6338, 0.3747, 0.0407], ["Si", 0.8659, 0.1317, 0.0416], ["Si", 0.6329, 0.8812, 0.0409], ["Si", 0.8831, 0.6275, 0.0484], ["Si", 0.9778, 0.2767, 0.9958], ["Si", 0.2728, 0.9826, 0.0024], ["Si", 0.0297, 0.7377, 0.0059], ["Si", 0.2397, 0.5427, 0.0013], ["Si", 0.5313, 0.2342, 0.9891], ["Si", 0.7248, 0.029, 0.9884], ["Si", 0.4785, 0.7737, 0.0008], ["Si", 0.7842, 0.4933, 0.9981], ["N", 0.2165, 0.743, 0.5305], ["O", 0.4526, 0.9194, 0.8932], ["N", 0.6115, 0.138, 0.4913], ["Hf", 0.1414, 0.417, 0.635], ["O", 0.202, 0.2367, 0.7788], ["O", 0.8675, 0.593, 0.6649], ["O", 0.5653, 0.837, 0.6828], ["O", 0.7548, 0.7098, 0.6064], ["Hf", 0.8652, 0.3898, 0.8197], ["O", 0.2882, 0.8704, 0.7165], ["O", 0.3711, 0.8763, 0.988], ["O", 0.3785, 0.6845, 0.8648], ["Al", 0.4922, 0.7606, 0.8967], ["O", 0.5851, 0.6048, 0.6924], ["Hf", 0.6385, 0.9883, 0.7166], ["Hf", 0.7886, 0.0469, 0.6242], ["O", 0.1356, 0.1008, 0.4776], ["O", 0.634, 0.1243, 0.8685], ["N", 0.4008, 0.4276, 0.7394], ["O", 0.75, 0.4152, 0.8798], ["O", 0.3046, 0.0915, 0.6717], ["N", 0.0666, 0.9404, 0.8824], ["O", 0.1158, 0.6038, 0.4757], ["O", 0.047, 0.7352, 0.7298], ["O", 0.3913, 0.143, 0.8846], ["Hf", 0.7163, 0.7426, 0.8007], ["O", 0.7188, 0.1639, 0.7402], ["Hf", 0.324, 0.6841, 0.5912], ["O", 0.5665, 0.328, 0.6807], ["O", 0.1715, 0.2973, 0.6939], ["O", 0.978, 0.4398, 0.6058], ["Hf", 0.2031, 0.4094, 0.7468], ["O", 0.8798, 0.384, 0.981], ["O", 0.5211, 0.7195, 0.9524], ["O", 0.7524, 0.1922, 0.5805], ["O", 0.4865, 0.9219, 0.7573], ["N", 0.7948, 0.9181, 0.6807], ["Hf", 0.1721, 0.7998, 0.7724], ["Hf", 0.9411, 0.5672, 0.7264], ["N", 0.5961, 0.1003, 0.9652], ["Al", 0.0997, 0.5327, 0.8343], ["O", 0.4853, 0.1156, 0.5846], ["O", 0.1093, 0.5122, 0.6944], ["Al", 0.4964, 0.9545, 0.5719], ["O", 0.0014, 0.9191, 0.5059], ["O", 0.1267, 0.2381, 0.6142], ["O", 0.766, 0.485, 0.5809], ["Hf", 0.3073, 0.2743, 0.8406], ["O", 0.7589, 0.5761, 0.9527], ["Al", 0.8572, 0.2351, 0.7198], ["O", 0.6572, 0.9382, 0.5809], ["N", 0.0228, 0.9204, 0.7901], ["Hf", 0.4118, 0.5719, 0.817], ["O", 0.1669, 0.7729, 0.6195], ["Al", 0.9994, 0.8278, 0.8449], ["O", 0.4456, 0.4435, 0.4974], ["O", 0.791, 0.5627, 0.8148], ["Hf", 0.3551, 0.0438, 0.7527], ["Hf", 0.737, 0.112, 0.8108], ["O", 0.2041, 0.0167, 0.9527], ["O", 0.9827, 0.8179, 0.9628], ["Hf", 0.0566, 0.1088, 0.8046], ["O", 0.9934, 0.154, 0.7373], ["Hf", 0.0797, 0.1477, 0.6737], ["Hf", 0.8781, 0.3282, 0.5556], ["Hf", 0.0042, 0.9891, 0.9426], ["O", 0.8573, 0.7588, 0.8553], ["Al", 0.7681, 0.8281, 0.5666], ["O", 0.663, 0.3022, 0.8061], ["O", 0.362, 0.645, 0.6638], ["Hf", 0.7221, 0.7259, 0.6743], ["Al", 0.1377, 0.1614, 0.56], ["O", 0.4923, 0.1328, 0.7173], ["Al", 0.3802, 0.4164, 0.9211], ["O", 0.5453, 0.6777, 0.7799], ["O", 0.6275, 0.0868, 0.6546], ["O", 0.2408, 0.3526, 0.9025], ["O", 0.4715, 0.5729, 0.5748], ["O", 0.1583, 0.0081, 0.5869], ["Hf", 0.5997, 0.3152, 0.88], ["N", 0.1553, 0.1666, 0.8622], ["O", 0.3077, 0.669, 0.7669], ["Hf", 0.4468, 0.7416, 0.7233], ["O", 0.5407, 0.3372, 0.5694], ["O", 0.1021, 0.6991, 0.8291], ["Hf", 0.4577, 0.4816, 0.6755], ["O", 0.4313, 0.1867, 0.7938], ["O", 0.392, 0.8658, 0.6049], ["N", 0.0027, 0.43, 0.8679], ["O", 0.245, 0.4654, 0.817], ["O", 0.6141, 0.6008, 0.4791], ["Hf", 0.2514, 0.0089, 0.8815], ["Al", 0.8782, 0.5846, 0.6049], ["Hf", 0.0643, 0.8514, 0.5643], ["O", 0.3251, 0.5248, 0.9574], ["O", 0.9819, 0.6723, 0.568], ["N", 0.7436, 0.9337, 0.7798], ["O", 0.9904, 0.4608, 0.515], ["Al", 0.524, 0.0603, 0.9077], ["O", 0.8938, 0.9186, 0.5874], ["Al", 0.6088, 0.1957, 0.5513], ["O", 0.9888, 0.1952, 0.5418], ["Hf", 0.7783, 0.603, 0.8872], ["O", 0.2608, 0.9699, 0.8071], ["N", 0.508, 0.3229, 0.9419], ["Hf", 0.2398, 0.9194, 0.649], ["Hf", 0.9097, 0.876, 0.7347], ["O", 0.0225, 0.2146, 0.9458], ["O", 0.359, 0.3578, 0.6306], ["O", 0.7598, 0.7637, 0.5132], ["N", 0.2183, 0.5153, 0.5786], ["Hf", 0.5417, 0.2902, 0.7525], ["O", 0.8202, 0.0035, 0.946], ["N", 0.8962, 0.1925, 0.8224], ["Hf", 0.625, 0.4849, 0.541], ["O", 0.1276, 0.636, 0.9863], ["O", 0.0385, 0.4845, 0.7799], ["Al", 0.0862, 0.3001, 0.8977], ["O", 0.8934, 0.1808, 0.6613], ["Hf", 0.3576, 0.3926, 0.5576], ["Al", 0.0979, 0.5813, 0.5403], ["O", 0.8573, 0.3885, 0.7387], ["N", 0.8105, 0.7115, 0.7403], ["O", 0.6295, 0.6984, 0.8683], ["N", 0.7376, 0.3501, 0.5069], ["N", 0.2589, 0.2538, 0.5272], ["O", 0.4668, 0.9416, 0.5133], ["N", 0.454, 0.415, 0.8574], ["Hf", 0.4654, 0.188, 0.6493], ["O", 0.0788, 0.9666, 0.6802]]}, "structure_after_r2scan": {"lattice_angstrom": [[10.88, 0.0, 0.0], [0.0, 10.88, 0.0], [0.0, 0.0, 29.318]], "sites_fractional": [["Si", 0.0205, 0.0045, 0.4621], ["Si", 0.2287, 0.2131, 0.4692], ["Si", 0.0103, 0.4976, 0.4595], ["Si", 0.2143, 0.7275, 0.4716], ["Si", 0.5226, 0.0147, 0.4699], ["Si", 0.7079, 0.2425, 0.4648], ["Si", 0.5019, 0.5145, 0.4521], ["Si", 0.7192, 0.7165, 0.4641], ["Si", 0.1279, 0.3585, 0.4188], ["Si", 0.3762, 0.1151, 0.422], ["Si", 0.1239, 0.8665, 0.4165], ["Si", 0.3604, 0.638, 0.4183], ["Si", 0.6136, 0.3685, 0.4109], ["Si", 0.8679, 0.1272, 0.4245], ["Si", 0.6239, 0.8736, 0.4205], ["Si", 0.8674, 0.6156, 0.4185], ["Si", 0.9936, 0.2438, 0.3725], ["Si", 0.2512, 0.9958, 0.372], ["Si", 0.9946, 0.7441, 0.3714], ["Si", 0.247, 0.4966, 0.3723], ["Si", 0.4881, 0.2402, 0.3697], ["Si", 0.7517, 0.9991, 0.3735], ["Si", 0.4971, 0.7539, 0.3719], ["Si", 0.7468, 0.4952, 0.3695], ["Si", 0.125, 0.125, 0.3247], ["Si", 0.375, 0.375, 0.3247], ["Si", 0.125, 0.625, 0.3247], ["Si", 0.375, 0.875, 0.3247], ["Si", 0.625, 0.125, 0.3247], ["Si", 0.875, 0.375, 0.3247], ["Si", 0.625, 0.625, 0.3247], ["Si", 0.875, 0.875, 0.3247], ["Si", 0.0, 0.0, 0.2783], ["Si", 0.25, 0.25, 0.2783], ["Si", 0.0, 0.5, 0.2783], ["Si", 0.25, 0.75, 0.2783], ["Si", 0.5, 0.0, 0.2783], ["Si", 0.75, 0.25, 0.2783], ["Si", 0.5, 0.5, 0.2783], ["Si", 0.75, 0.75, 0.2783], ["Si", 0.125, 0.375, 0.2319], ["Si", 0.375, 0.125, 0.2319], ["Si", 0.125, 0.875, 0.2319], ["Si", 0.375, 0.625, 0.2319], ["Si", 0.625, 0.375, 0.2319], ["Si", 0.875, 0.125, 0.2319], ["Si", 0.625, 0.875, 0.2319], ["Si", 0.875, 0.625, 0.2319], ["Si", 0.0, 0.25, 0.1855], ["Si", 0.25, 0.0, 0.1855], ["Si", 0.0, 0.75, 0.1855], ["Si", 0.25, 0.5, 0.1855], ["Si", 0.5, 0.25, 0.1855], ["Si", 0.75, 0.0, 0.1855], ["Si", 0.5, 0.75, 0.1855], ["Si", 0.75, 0.5, 0.1855], ["Si", 0.125, 0.125, 0.1392], ["Si", 0.375, 0.375, 0.1392], ["Si", 0.125, 0.625, 0.1392], ["Si", 0.375, 0.875, 0.1392], ["Si", 0.625, 0.125, 0.1392], ["Si", 0.875, 0.375, 0.1392], ["Si", 0.625, 0.625, 0.1392], ["Si", 0.875, 0.875, 0.1392], ["Si", 0.9933, 0.0055, 0.092], ["Si", 0.2511, 0.2503, 0.0904], ["Si", 0.0043, 0.4961, 0.0929], ["Si", 0.2518, 0.7517, 0.097], ["Si", 0.5026, 0.003, 0.0899], ["Si", 0.7487, 0.2551, 0.0919], ["Si", 0.5046, 0.4955, 0.0912], ["Si", 0.7494, 0.7522, 0.0918], ["Si", 0.1297, 0.3773, 0.0424], ["Si", 0.3827, 0.1369, 0.0415], ["Si", 0.1304, 0.8798, 0.0524], ["Si", 0.3791, 0.633, 0.0517], ["Si", 0.6324, 0.3763, 0.0402], ["Si", 0.8654, 0.1297, 0.0428], ["Si", 0.6327, 0.8793, 0.0422], ["Si", 0.8822, 0.6272, 0.0489], ["Si", 0.9769, 0.2745, 0.998], ["Si", 0.2717, 0.98, 0.0046], ["Si", 0.032, 0.7339, 0.0076], ["Si", 0.2401, 0.5383, 0.0041], ["Si", 0.5327, 0.2315, 0.9898], ["Si", 0.7248, 0.0254, 0.9907], ["Si", 0.478, 0.7724, 0.0027], ["Si", 0.7853, 0.4932, 0.9984], ["N", 0.2236, 0.7518, 0.5297], ["O", 0.4538, 0.9243, 0.8976], ["N", 0.6111, 0.1355, 0.4908], ["Hf", 0.1424, 0.4138, 0.6334], ["O", 0.1808, 0.255, 0.7819], ["O", 0.869, 0.5935, 0.6652], ["O", 0.5686, 0.8286, 0.703], ["O", 0.756, 0.7118, 0.6079], ["Hf", 0.8669, 0.3915, 0.8172], ["O", 0.3226, 0.8765, 0.7235], ["O", 0.3692, 0.8732, 0.9904], ["O", 0.3779, 0.6925, 0.8677], ["Al", 0.4941, 0.7663, 0.8992], ["O", 0.5906, 0.5976, 0.6864], ["Hf", 0.6495, 0.9929, 0.7166], ["Hf", 0.7872, 0.0452, 0.6228], ["O", 0.1323, 0.0971, 0.4801], ["O", 0.6342, 0.1274, 0.8696], ["N", 0.4023, 0.4376, 0.7317], ["O", 0.7466, 0.4188, 0.8765], ["O", 0.2926, 0.0876, 0.656], ["N", 0.0672, 0.9364, 0.8854], ["O", 0.1132, 0.6054, 0.4788], ["O", 0.0601, 0.7366, 0.7317], ["O", 0.3879, 0.1435, 0.8819], ["Hf", 0.7254, 0.7476, 0.7988], ["O", 0.7181, 0.1677, 0.737], ["Hf", 0.3172, 0.6879, 0.5879], ["O", 0.5589, 0.3225, 0.6749], ["O", 0.1703, 0.293, 0.6932], ["O", 0.9779, 0.444, 0.6043], ["Hf", 0.2079, 0.414, 0.7446], ["O", 0.8807, 0.383, 0.9826], ["O", 0.5236, 0.7199, 0.9543], ["O", 0.7472, 0.1936, 0.5817], ["O", 0.5505, 0.9906, 0.7833], ["N", 0.7964, 0.9183, 0.6801], ["Hf", 0.183, 0.8007, 0.7762], ["Hf", 0.9491, 0.5713, 0.7258], ["N", 0.5971, 0.0969, 0.9678], ["Al", 0.1023, 0.5331, 0.8339], ["O", 0.487, 0.1109, 0.5819], ["O", 0.1121, 0.5113, 0.6925], ["Al", 0.4984, 0.9503, 0.5708], ["O", 0.9949, 0.9137, 0.5049], ["O", 0.1163, 0.2399, 0.611], ["O", 0.7613, 0.4864, 0.5822], ["Hf", 0.2946, 0.2815, 0.8416], ["O", 0.7617, 0.5727, 0.9516], ["Al", 0.8622, 0.2314, 0.7178], ["O", 0.6587, 0.9346, 0.5805], ["N", 0.0374, 0.9253, 0.7912], ["Hf", 0.4162, 0.577, 0.822], ["O", 0.1748, 0.7752, 0.6192], ["Al", 0.0034, 0.83, 0.8453], ["O", 0.4447, 0.4578, 0.5], ["O", 0.7949, 0.5671, 0.8133], ["Hf", 0.3881, 0.0355, 0.7692], ["Hf", 0.7227, 0.1094, 0.8084], ["O", 0.2028, 0.0159, 0.9551], ["O", 0.9827, 0.8138, 0.9648], ["Hf", 0.0472, 0.1188, 0.804], ["O", 0.9934, 0.1405, 0.7343], ["Hf", 0.0899, 0.1411, 0.6698], ["Hf", 0.8745, 0.3274, 0.5569], ["Hf", 0.0029, 0.9847, 0.9448], ["O", 0.8591, 0.7611, 0.8541], ["Al", 0.7714, 0.826, 0.5665], ["O", 0.6454, 0.3017, 0.8027], ["O", 0.3567, 0.6381, 0.664], ["Hf", 0.7278, 0.7281, 0.6761], ["Al", 0.1298, 0.1597, 0.5562], ["O", 0.4694, 0.1271, 0.7147], ["Al", 0.3795, 0.4098, 0.9231], ["O", 0.5514, 0.6694, 0.7811], ["O", 0.6218, 0.0779, 0.6542], ["O", 0.2354, 0.3523, 0.9051], ["O", 0.473, 0.5596, 0.5875], ["O", 0.1471, 0.0116, 0.583], ["Hf", 0.5969, 0.3174, 0.877], ["N", 0.1499, 0.1647, 0.8627], ["O", 0.3113, 0.6641, 0.7695], ["Hf", 0.4471, 0.6977, 0.7219], ["O", 0.5357, 0.3345, 0.5683], ["O", 0.1062, 0.7002, 0.8307], ["Hf", 0.4691, 0.4817, 0.6575], ["O", 0.4141, 0.2091, 0.7919], ["O", 0.4016, 0.8608, 0.6071], ["N", 0.0048, 0.4246, 0.8657], ["O", 0.2497, 0.4702, 0.8169], ["O", 0.6152, 0.6011, 0.4794], ["Hf", 0.2498, 0.0079, 0.8842], ["Al", 0.8756, 0.5861, 0.6052], ["Hf", 0.0671, 0.8562, 0.5633], ["O", 0.3296, 0.515, 0.9616], ["O", 0.9814, 0.6729, 0.5692], ["N", 0.7731, 0.9357, 0.7775], ["O", 0.9818, 0.4584, 0.5137], ["Al", 0.5225, 0.0683, 0.9092], ["O", 0.8946, 0.9185, 0.5877], ["Al", 0.6078, 0.1956, 0.5499], ["O", 0.9796, 0.1956, 0.5397], ["Hf", 0.7762, 0.605, 0.8861], ["O", 0.2805, 0.9475, 0.815], ["N", 0.5084, 0.3114, 0.9406], ["Hf", 0.2561, 0.9077, 0.6565], ["Hf", 0.9262, 0.8843, 0.7336], ["O", 0.0201, 0.2125, 0.9479], ["O", 0.3485, 0.3478, 0.6266], ["O", 0.7613, 0.7578, 0.5141], ["N", 0.2165, 0.5153, 0.5766], ["Hf", 0.5295, 0.2963, 0.746], ["O", 0.8192, 0.9967, 0.9484], ["N", 0.884, 0.195, 0.8202], ["Hf", 0.6247, 0.4814, 0.5407], ["O", 0.1294, 0.6319, 0.9877], ["O", 0.0429, 0.4923, 0.7792], ["Al", 0.0818, 0.2969, 0.8992], ["O", 0.8967, 0.1761, 0.6592], ["Hf", 0.3516, 0.3871, 0.5551], ["Al", 0.0859, 0.5723, 0.5415], ["O", 0.8669, 0.3851, 0.7383], ["N", 0.822, 0.7154, 0.7393], ["O", 0.6284, 0.7018, 0.8687], ["N", 0.7316, 0.3474, 0.5087], ["N", 0.2536, 0.2534, 0.5252], ["O", 0.4685, 0.9353, 0.5128], ["N", 0.4481, 0.4205, 0.8615], ["Hf", 0.458, 0.179, 0.6457], ["O", 0.0921, 0.9577, 0.6833]]}, "definitions": "The barrier for holes is the channel's valence edge less the insulator's, and that for electrons is the insulator's conduction edge less the channel's. By our own rule, the glass's valence edge passes over one filled level for every 20 anions, which in oxides usually puts it 0.2 to 0.7 eV under the highest, and with nitrogen can put it further. Its conduction edge passes over up to as many empty levels that are spread over fewer than ten atoms.", "run_times": ["r²SCAN and HSE06 on the channel's crystal in our DFT code (8 atoms): 26 s on 16 vCPUs (Intel Xeon).", "melt, quench and vibrations of the glass with PET-MAD, 6 runs (107 atoms): 1,385 to 3,462 s each on 4 vCPUs (AMD EPYC, Intel Xeon).", "r²SCAN relaxation of the glass in our DFT code, 6 runs (107 atoms): 176 to 462 s each on 16 vCPUs (AMD EPYC, Intel Xeon).", "levels of the glass in our DFT code, once with HSE06 and twice with dielectric-dependent PBE0, 6 runs (107 atoms): 370 to 725 s each on 16 vCPUs (AMD EPYC, Intel Xeon).", "melt and quench of the insulator on the channel with PET-MAD, 10 runs (218 atoms): 1,037 to 1,689 s each on 16 vCPUs (AMD EPYC).", "r²SCAN relaxation of the stack in our DFT code, 10 runs (218 atoms): 164 to 442 s each on 16 vCPUs (Intel Xeon)."]}